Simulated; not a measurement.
{"formula": "SrY(BO3)2", "space_group": "C2/c", "property": "relaxed structure and formation energy", "method": {"name": "r²SCAN", "program": "dft", "known_error": "On oxides and halides in our tests, it missed measured formation enthalpies by 0.07 eV per atom and volumes by 1% on average. Its competing phases and elements may have used any of our builds. Put on one zero, their energies agreed within 0.13 meV per atom in nine of ten, but about one magnetic run in fifty ended in another state."}, "notes": ["The hull is built from a list of measured and predicted phases of these elements, in the same method. Most of those were relaxed by a learned potential and then loosely by DFT, which in a few left the potential's cell as it was.", "In our tests the cohesive energies of 22 transition metals missed by 0.4 eV per atom on average, and a compound carries its elements' errors in proportion.", "A label such as O1 counts that element's sites, in the structure's order.", "Our list of phases has no other structure of this formula, so none was compared.", "r²SCAN can give a metal moments that are too large, or that the real one lacks, and can choose the wrong order."], "caution": "Some of these results are doubtful; see the notes after them.", "values": {"formation_energy_eV_per_atom": -2.94, "energy_above_hull_meV_per_atom": 113, "cohesive_energy_eV_per_atom": 6.47, "band_gap_eV": 0.0, "states_at_fermi_level_per_eV_per_atom": 0.24, "unenhanced_sommerfeld_coefficient_mJ_per_K2_per_mol_of_atoms": 0.56, "density_g_per_cm3": 3.86, "volume_Å3_per_atom": 12.64, "magnetic_order": "ferromagnetic", "kind_of_order_is_decided_in_this_method": false, "net_moment_μB_per_formula_unit": 1.0, "dimensions_of_bonding": 3, "is_polar": false, "nearest_neighbours_Å": {"B–O": 1.36, "Y–O": 2.25, "Sr–O": 2.53}, "neighbours": {"Sr": "10 O (8 at 2.53 to 2.77 and 2 at 3.11 Å)", "Y": "8 O at 2.25 to 2.60 Å", "B": "3 O (2 at 1.36 and 1 at 1.37 Å)", "O1": "1 B at 1.37 Å, 2 Y at 2.26 and 2.40 Å and 1 Sr at 2.77 Å", "O2": "1 B at 1.36 Å, 2 Sr at 2.53 and 2.72 Å and 1 Y at 2.60 Å", "O3": "1 B at 1.36 Å, 1 Y at 2.25 Å and 2 Sr at 2.73 and 3.11 Å"}, "shortest_distances_of_other_pairs_Å": {"Y–B": 2.88, "Sr–B": 3.01, "Y–Y": 3.71}, "lowest_mixture_of_other_formulas": [{"formula": "YBO3", "space_group": "Cmcm", "share_of_atoms": 0.5, "formation_energy_eV_per_atom": -3.377, "structure_is_from": "the Materials Project"}, {"formula": "Sr3(BO3)2", "space_group": "R-3c", "share_of_atoms": 0.275, "formation_energy_eV_per_atom": -3.097, "structure_is_from": "the Materials Project"}, {"formula": "SrB2O4", "space_group": "P2_1/c", "share_of_atoms": 0.175, "formation_energy_eV_per_atom": -2.923, "structure_is_by_analogy": true}, {"formula": "O2", "space_group": "C2/m", "share_of_atoms": 0.05, "formation_energy_eV_per_atom": -0.028, "structure_is_from": "the Materials Project"}], "energy_above_that_mixture_meV_per_atom": 113}, "structure": {"cell": {"a": 8.151, "b": 9.781, "c": 6.677, "beta": 108.24}, "sites": [["Sr", "4e", 0, 0.1381, 0.25], ["Y", "4e", 0, 0.583, 0.25], ["B", "8f", 0.2453, 0.3697, 0.2579], ["O", "8f", 0.0892, 0.3828, 0.1026], ["O", "8f", 0.1902, 0.02, 0.6185], ["O", "8f", 0.1803, 0.2557, 0.6986]], "relaxed_in": "r²SCAN", "before_relaxation": {"source": "a calculated one from the Alexandria database", "space_group": "C2/c", "cell": {"a": 8.077, "b": 10.033, "c": 6.849, "beta": 108.18}, "sites": [["Sr", "4e", 0, 0.127, 0.25], ["Y", "4e", 0, 0.5788, 0.25], ["B", "8f", 0.2421, 0.3617, 0.251], ["O", "8f", 0.086, 0.3829, 0.0963], ["O", "8f", 0.1877, 0.0332, 0.6228], ["O", "8f", 0.1916, 0.2647, 0.7149]]}}, "notes_on_the_results": {"notes": ["DFT reaches this structure both by itself and after a learned potential has taken the relaxation's first steps. No distortion of lower symmetry was looked for, except any that an order of spins or orbitals brings, so the crystal may be unstable against one.", "The states at the Fermi level are averaged over about 0.1 eV. Its bands overlap so little that this average may be what gives it most of them, so they and the Sommerfeld coefficient are only rough.", "Through its 10 O, Sr shares edges with 4 Sr, 5 Y and 4 B, and corners with 2 Y and 2 B. Through its 8 O, Y shares edges with 5 Sr, 2 Y and 2 B, and corners with 2 Sr and 4 B. Through its 3 O, B shares edges with 2 Sr and 1 Y, and corners with 1 Sr and 2 Y.", "The formation energy is relative to fcc Sr (ferromagnetic in r²SCAN, unlike the real metal; the moments lower that metal by about 8 meV per Sr atom), hcp Y (ferromagnetic in r²SCAN, unlike the real metal; the moments lower that metal by about 40 meV per Y atom), α-rhombohedral B and O₂ molecules.", "The SrB₂O₄ in the mixture lies 7 meV per atom below a measured form, which is in space group Pbcn (COD 2004652).", "The magnetic order is undecided, since a rougher run with opposed spins, which are slight within the atomic spheres, ended near or below parallel spins and wasn't followed up.", "It has no gap, as the valence and conduction bands overlap, by at least 0.20 eV. The crystal's carriers and moments are those of holes in its anions' p bands. A functional without exact exchange spreads such holes too far, and so can a hybrid on the same symmetric structure. A real crystal would probably trap them, on single anions or in bonds between two, and not be a magnetic metal."]}, "run_times": {"relaxation_and_ground_state": ["The learned potential PET-MAD, first guess at the structure, which DFT may not use (20 atoms): 13 s on 4 vCPUs (AMD EPYC).", "r²SCAN single point, 2 runs (20 atoms, 45 k-points, spin-polarised): 14 to 23 s each on 4 vCPUs (Intel Xeon).", "r²SCAN single point, 14 runs: from 3 s (20 atoms, 120 k-points, light settings) to 52 s (40 atoms, 64 k-points, spin-polarised, light settings) on 16 vCPUs, summing to 4.3 min.", "r²SCAN relaxation, 3 runs (20 atoms): from 11 s (63 k-points, spin-polarised, 6 steps) to 31 s (160 k-points, spin-polarised, 7 steps) on 16 vCPUs (Intel Xeon), summing to 62 s.", "r²SCAN single point with band energies, 4 runs (20 atoms, 360 k-points, spin-polarised): from 14 s (bands at 24 k-points) to 29 s (bands at 264 k-points) on 16 vCPUs, summing to 92 s.", "Together these used 1.9 vCPU-hours."]}}